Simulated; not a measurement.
{"formula": "CaCrMnC2", "space_group": "I-4m2", "property": "magnetic moments under pressure", "method": {"name": "r²SCAN, from cells of slightly less and more volume with the shape and atoms relaxed, at 0 K", "program": "dft", "known_error": "In our tests of r²SCAN on three strongly magnetic metals, the net moment's fall with pressure was within 12% of the measured one in two of them, but three times too small in YFe₂, and in 29 crystals whose d ln m/d ln V was 1 or more, another meta-GGA found no magnetic order in half, and typically differed by a factor of two in the rest."}, "notes": ["r²SCAN can give V, Cr or Mn moments that are too large, or that the real metal lacks, and may then make it far too soft. In one test, on ten metals in which a third or more of the atoms were of those elements and had at least 1 μB, three bulk moduli were 24 to 43% below the measured ones, and the rest within 18%.", "The remaining notes are on the crystal's structure and ground state.", "r²SCAN puts the magnetic metals Cr, Fe and Co too low in energy beside many of their compounds, so one that has been made can seem unstable, most of all where that element is among its competing phases.", "r²SCAN can give a metal moments that are too large, or that the real one lacks, and can choose the wrong order."], "caution": "The crystal's structure or ground state is in some doubt; see the notes after the results.", "values": {"log_moment_slope_with_log_volume": 0.61, "hydrostatic_bulk_modulus_GPa": 102}, "structure": {"cell": {"a": 3.542, "c": 10.335}, "sites": [["Ca", "2a", 0, 0, 0], ["Cr", "2c", 0, 0.5, 0.25], ["Mn", "2d", 0, 0.5, 0.75], ["C", "4e", 0, 0, 0.3354]], "relaxed_in": "r²SCAN", "starting_structure": "a calculated one from the Alexandria database"}, "ground_state": {"method": "r²SCAN", "program": "dft", "energy_above_hull_meV_per_atom": 106, "magnetic_order": "antiferromagnetic", "kind_of_order_is_decided_in_this_method": false}, "notes_on_the_results": {"notes": ["With 2% less and more volume (steps of 0.02 in ln V), and the shape and atoms relaxed, in the same magnetic order, the pressure changes by +2.11 and −1.97 GPa, which is a bulk modulus of 102 GPa. Each 1% of volume changes a by 0.25% and c by 0.50%.", "The integral of the spin density's size, which is 0.91 μB per atom, changes by −1.33% when squeezed and by +1.13% when stretched, so d ln m/d ln V is 0.61.", "The remaining notes are on the crystal's structure and ground state.", "The magnetic order is undecided, since the lowest states are too close to rank with confidence."]}, "run_times": {"this_property": ["r²SCAN relaxation in a fixed cell, 5 runs (10 atoms, 726 k-points, spin-polarised): from 11 s (2 steps) to 16 s (3 steps) on 16 vCPUs, summing to 69 s."]}}